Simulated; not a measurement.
{"formula": "NbNi2Pd", "space_group": "Pmmn", "property": "orbital make-up of the electronic states", "method": {"name": "r²SCAN, with Löwdin's projections of the states", "program": "our DFT code", "known_error": "In our tests on 61 crystals, our DFT code and VASP agreed within 0.05 eV on a centre and 1 point on a share nine times in ten, but another choice of orbitals often changes a share by 10 to 60% of itself, and typically moves a centre by 0.1 eV, or by 0.3 for an early metal's d and 0.7 for a metal's p."}, "notes": ["Our DFT code projects the states on free atoms' orbitals, made orthogonal by Löwdin's method, and our own script averages over energy, so counts and shares are approximate.", "A shell's centre is the mean energy of the middle 80% of its filled states, over all its element's atoms, and its marks are the means around their 10% and 90% points. Its count includes its share of the bonds, so a formally empty shell has one too.", "Energies are from the Fermi level, and states are counted down to −12 eV, or −17 for Nb 4d. A shell may have gaps between its marks, so its centre is a mean and needn't be a level. Weight in a distant band can pull a mark far out, and the centre too.", "Densities of states are of both spins, and are converged to about 5%, except beside narrow peaks and in dips. Those at the Fermi level are averaged over about 0.1 eV, so beside a steep edge they take in its tail.", "The rest of the states lies in shells that aren't named, such as most elements' outer s, or in no orbital, as between the atoms. Most metals' empty p shells aren't projected on, so their neighbours' counts and shares take in part of that weight."], "values": {"filled_shells": {"Nb 4d": {"electrons_per_atom": 4.3, "centre_eV": -3.09, "lower_mark_eV": -5.5, "upper_mark_eV": -0.7}, "Ni 3d": {"electrons_per_atom": 8.8, "centre_eV": -2.01, "lower_mark_eV": -3.9, "upper_mark_eV": -0.9}, "Pd 4d": {"electrons_per_atom": 9.2, "centre_eV": -4.07, "lower_mark_eV": -5.5, "upper_mark_eV": -1.5}}, "states_at_the_fermi_level_per_eV_per_atom": 0.64, "mean_states_per_eV_per_atom_in_ranges_from_the_fermi_level": {"−1.5 to 0 eV": 1.25, "−0.3 to 0 eV": 0.67, "0 to 0.3 eV": 0.58, "0 to 1.5 eV": 0.64}, "shares_at_the_fermi_level_percent": {"Ni 3d": 41, "Nb 4d": 31, "Pd 4d": 12, "the rest": 16}, "states_at_the_fermi_level_per_eV_per_atom_of_its_element": {"Nb 4d": 0.8, "Ni 3d": 0.52, "Pd 4d": 0.31}}, "structure": {"origin_choice": 2, "cell": {"a": 4.353, "b": 5.307, "c": 4.56}, "sites": [["Nb", "2a", 0.25, 0.25, 0.1744], ["Ni", "4e", 0.25, 0.0013, 0.6653], ["Pd", "2b", 0.25, 0.75, 0.1817]], "relaxed_in": "r²SCAN", "starting_structure": "a calculated one from the Alexandria database"}, "ground_state": {"method": "r²SCAN", "program": "our DFT code", "energy_above_hull_meV_per_atom": 58, "magnetic_order": "none"}, "notes_on_the_results": {"notes": ["Within 1.5 eV of the Fermi level the density of states, per eV and atom and averaged over about 0.1 eV, is highest (2.29) at −1.30 eV. It stays above half of that from −2.88 to −0.68 eV, which reaches beyond those 1.5 eV. Within 1.5 eV of the Fermi level it is lowest (0.32) at +1.05 eV."]}, "run_times": {"this_property": ["Our DFT code, r²SCAN single point with density of states (8 atoms, 448 k-points, 2,925-point k-mesh for the density of states): 52 s on 16 vCPUs (Intel Xeon)."]}}